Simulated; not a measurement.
{"formula": "YSc3", "space_group": "P6_3/mmc", "property": "relaxed structure and formation energy", "method": {"name": "r²SCAN", "program": "dft", "known_error": "On alloys and other crystals with few anions or none in our tests, it missed measured formation enthalpies by 0.05 eV per atom and volumes by 1.5% on average. Its competing phases and elements may have used any of our builds. Put on one zero, their energies agreed within 0.13 meV per atom in nine of ten, but about one magnetic run in fifty ended in another state."}, "notes": ["A learned potential took the relaxation's first steps, and DFT finished it. No distortion of lower symmetry was looked for, except any that an order of spins or orbitals brings, so the crystal may be unstable against one.", "The hull is built from a list of measured and predicted phases of these elements, in the same method. Most of those were relaxed by a learned potential and then loosely by DFT, which in a few left the potential's cell as it was.", "In our tests the cohesive energies of 22 transition metals missed by 0.4 eV per atom on average, and a compound carries its elements' errors in proportion.", "The states at the Fermi level are averaged over about 0.1 eV.", "The formation energy is relative to hcp Y (ferromagnetic in r²SCAN, unlike the real metal; the moments lower that metal by about 40 meV per Y atom) and hcp Sc (ferromagnetic in r²SCAN, unlike the real metal; the moments lower that metal by about 40 meV per Sc atom).", "Our list of phases has no other structure of this formula, so none was compared.", "r²SCAN can give a metal moments that are too large, or that the real one lacks, and can choose the wrong order."], "structure": {"cell": {"a": 6.766, "c": 5.459}, "sites": [["Y", "2c", "1/3", "2/3", 0.25], ["Sc", "6h", 0.8378, 0.6756, 0.25]], "relaxed_in": "r²SCAN", "before_relaxation": {"source": "a calculated one from the Alexandria database", "space_group": "P6_3/mmc", "cell": {"a": 6.799, "c": 5.301}, "sites": [["Y", "2c", "1/3", "2/3", 0.25], ["Sc", "6h", 0.8378, 0.6756, 0.25]]}}, "values": {"formation_energy_eV_per_atom": 0.023, "energy_above_hull_meV_per_atom": 23, "cohesive_energy_eV_per_atom": 4.03, "band_gap_eV": 0.0, "states_at_fermi_level_per_eV_per_atom": 0.84, "unenhanced_sommerfeld_coefficient_mJ_per_K2_per_mol_of_atoms": 1.98, "density_g_per_cm3": 3.43, "volume_Å3_per_atom": 27.06, "magnetic_order": "ferromagnetic", "kind_of_order_is_decided_in_this_method": true, "net_moment_μB_per_formula_unit": 2.76, "dimensions_of_bonding": 3, "is_polar": false, "nearest_neighbours_Å": {"Sc–Sc": 3.29, "Y–Sc": 3.38}, "neighbours": {"Y": "12 Sc (6 at 3.38 and 6 at 3.39 Å) [anticuboctahedron]", "Sc": "8 Sc (2 at 3.29, 4 at 3.33 and 2 at 3.47 Å) and 4 Y (2 at 3.38 and 2 at 3.39 Å) [anticuboctahedron]"}, "lowest_mixture_of_other_formulas": [{"formula": "Sc", "share_of_atoms": 0.75}, {"formula": "Y", "share_of_atoms": 0.25}], "energy_above_that_mixture_meV_per_atom": 23}, "notes_on_the_results": {"notes": ["The relaxed crystal is itself among the listed phases, one built by analogy with a form of Lu₃Y."]}, "run_times": {"relaxation_and_ground_state": ["The learned potential PET-MAD, first guess at the structure, which DFT may not use (8 atoms): 10 s on 4 vCPUs (AMD EPYC).", "r²SCAN single point, 10 runs (8 atoms): from 10 s (252 k-points, light settings) to 53 s (252 k-points, spin-polarised, light settings) on 4 vCPUs (AMD EPYC), summing to 4.3 min.", "r²SCAN single point, 6 runs (16 atoms, spin-polarised): from 14 s (144 k-points, light settings) to 35 s (320 k-points) on 16 vCPUs (AMD EPYC), summing to 2.2 min.", "r²SCAN relaxation, 2 runs (spin-polarised, 4 steps): 12 s (8 atoms, 252 k-points) and 23 s (16 atoms, 144 k-points) on 16 vCPUs (AMD EPYC).", "r²SCAN single point (8 atoms, 252 k-points, spin-polarised, light settings): 2.3 min on 4 vCPUs (AMD EPYC).", "r²SCAN single point with band energies (8 atoms, 640 k-points, bands at 106 k-points, spin-polarised): 15 s on 16 vCPUs (AMD EPYC).", "Together these used 76 vCPU-minutes."]}}